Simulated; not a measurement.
{"formula": "Rb2TlNiF6", "space_group": "R-3", "property": "relaxed structure and formation energy", "method": {"name": "r²SCAN+U (U = 2.4 eV on Ni)", "program": "our DFT code", "known_error": "On oxides and halides with a U in our tests, it missed measured formation enthalpies by 0.03 eV per atom and volumes by 1% on average. Its competing phases and elements may have used any of our builds. Put on one zero, their energies agreed within 0.13 meV per atom in nine of ten, but about one magnetic run in fifty ended in another state."}, "notes": ["A learned potential took the relaxation's first steps, and DFT finished it. No distortion of lower symmetry was looked for, except any that an order of spins or orbitals brings, so the crystal may be unstable against one.", "The values with spin–orbit coupling rest on a further run, with no atom moved and the spins started along c. All the others leave it out. In our tests on six compounds, our DFT code and VASP differed by 0.01 eV per atom on average in the coupling's effect on the formation energy.", "The hull is built from a list of measured and predicted phases of these elements, in the same method. Most of those were relaxed by a learned potential and then loosely by DFT, which in a few left the potential's cell as it was.", "The energies of the metals with a U, and of O₂, F₂ and Cl₂, each have a shift that is fitted to measured formation enthalpies.", "In our tests on fluorides of Cr and Co, the method favoured the metal's higher valence by about 0.2 eV per metal atom, which bears on the energy above the hull.", "A label such as Rb1 counts that element's sites, in the structure's order.", "The formation energy is relative to bcc Rb, hcp Tl, Ni's fitted energy and F₂'s fitted energy.", "Its gap is called direct or indirect in the zone of the magnetic cell, which is twice as large as the crystal's primitive cell and folds its bands.", "In our tests on five chlorides and bromides, the gap in r²SCAN with a U was up to 1.5 eV too narrow. We have tested no fluoride, whose gap may be several eV too narrow.", "r²SCAN+U can choose the wrong magnetic order, or give one to a crystal that really has none."], "caution": "Some of these results are doubtful; see the notes after them.", "structure": {"cell": {"a": 6.148, "c": 30.96}, "sites": [["Rb", "6c", 0, 0, 0.1207], ["Rb", "6c", 0, 0, 0.3707], ["Tl", "3a", 0, 0, 0], ["Tl", "3b", 0, 0, 0.5], ["Ni", "6c", 0, 0, 0.2442], ["F", "18f", 0.0129, 0.4847, 0.8711], ["F", "18f", 0.0333, 0.4817, 0.3877]], "relaxed_in": "r²SCAN+U (U = 2.4 eV on Ni)", "before_relaxation": {"source": "a calculated one from the Open Quantum Materials Database", "space_group": "I4/m", "cell": {"a": 6.064, "c": 8.729}, "sites": [["Rb", "4d", 0, 0.5, 0.25], ["Tl", "2a", 0, 0, 0], ["Ni", "2b", 0, 0, 0.5], ["F", "4e", 0, 0, 0.2739], ["F", "8h", 0.2462, 0.3021, 0]]}}, "values": {"formation_energy_eV_per_atom": -2.492, "energy_above_hull_meV_per_atom": 56, "band_gap_eV": 0.84, "gap_is_direct": false, "least_direct_gap_eV": 1.52, "density_g_per_cm3": 5.39, "volume_Å3_per_atom": 16.89, "magnetic_order": "antiferromagnetic", "kind_of_order_is_decided_in_this_method": true, "net_moment_μB_per_formula_unit": 0.0, "formation_energy_with_spin_orbit_eV_per_atom": -2.476, "band_gap_with_spin_orbit_eV": 0.84, "dimensions_of_bonding": 3, "is_polar": false, "nearest_neighbours_Å": {"Ni–F": 1.94, "Tl–F": 2.19, "Rb–F": 2.84}, "neighbours": {"Rb1": "12 F at 2.84 to 3.22 Å [RbF₁₂ cuboctahedron]", "Rb2": "12 F (3 at 2.91 and 9 at 3.27 to 3.38 Å) [distorted RbF₁₂ cuboctahedron]", "Tl1": "6 F at 2.59 Å [TlF₆ octahedron, angles 82 to 98°]", "Tl2": "6 F at 2.19 Å [TlF₆ octahedron, angles 86 to 94°]", "Ni": "6 F (3 at 1.94 and 3 at 2.11 Å) [NiF₆ octahedron]", "F1": "1 Ni at 2.11 Å, 1 Tl at 2.19 Å (Ni–F–Tl 172°) and 4 Rb at 2.95 to 3.38 Å", "F2": "1 Ni at 1.94 Å, 1 Tl at 2.59 Å and 4 Rb (2 at 2.84 to 2.91 and 2 at 3.27 to 3.34 Å)"}, "shortest_distances_of_other_pairs_Å": {"Rb–Ni": 3.68, "Rb–Tl": 3.73}, "lowest_mixture_of_other_formulas": [{"formula": "RbNiF3", "space_group": "Pm-3m", "share_of_atoms": 0.5, "formation_energy_eV_per_atom": -2.649, "structure_is_by_analogy": true}, {"formula": "Rb2TlF5", "space_group": "Pnma", "share_of_atoms": 0.4, "formation_energy_eV_per_atom": -2.585, "structure_is_from": "Alexandria"}, {"formula": "TlF", "space_group": "Pbcm", "share_of_atoms": 0.1, "formation_energy_eV_per_atom": -1.893, "structure_is_from": "the Materials Project"}], "energy_above_that_mixture_meV_per_atom": 56}, "notes_on_the_results": {"notes": ["The crystal's relaxation began in space group I4/m with 10 atoms in the primitive cell, and didn't keep that symmetry.", "Through its 6 F, each Tl shares corners with 6 Ni. Through its 6 F, Ni shares corners with 6 Tl. That count leaves out Rb.", "The RbNiF₃ in the mixture lies 2 meV per atom below a measured form, which is in space group P6_3/mmc (COD 1526766).", "Another structure of this formula, one from the Materials Project in space group Fm-3m, lies 14 meV per atom above the crystal.", "Against the structure on which the magnetic orders were first compared, the lowest one's relaxation strains the crystal by up to 2.5% and shifts atoms by up to 0.36 Å.", "Occupations of the d shells' natural orbitals, out of 1 for each spin, with U = 2.4 eV on Ni: Ni, majority 1.00 × 3, 0.99 × 2 and minority 1.00 × 3, 0.11 × 2."]}, "run_times": {"relaxation_and_ground_state": ["The learned potential PET-OMat, first guess at the structure, which DFT may not use (10 atoms): 10 s on 4 vCPUs (AMD EPYC).", "Our DFT code, r²SCAN+U single point, 6 runs (10 atoms): from 11 s (256 k-points, spin-polarised, light settings) to 19 s (4×4×4 k-mesh, spin-polarised) on 4 vCPUs, summing to 88 s.", "Our DFT code, r²SCAN+U single point, 4 runs (spin-polarised, light settings): from 21 s (20 atoms, 96 k-points) to 3.2 min (40 atoms, 64 k-points) on 16 vCPUs (Intel Xeon), summing to 5.0 min.", "Our DFT code, r²SCAN+U search for the lowest filling of the orbitals (10 atoms, 16 k-points, spin-polarised, light settings): 7 s on 4 vCPUs (Intel Xeon).", "Our DFT code, r²SCAN+U relaxation, 9 runs (spin-polarised): from 15 s (10 atoms, 8×8×8 k-mesh, 2 steps) to 2.5 min (40 atoms, 60 k-points, 18 steps) on 16 vCPUs, summing to 8.6 min.", "Our DFT code, r²SCAN+U single point with band energies, 3 runs (40 atoms, spin-polarised): from 17 s (16 k-points, bands at 16 k-points) to 2.8 min (60 k-points, bands at 131 k-points) on 16 vCPUs, summing to 3.6 min.", "Our DFT code, r²SCAN+U+SOC single point with band energies (40 atoms, 16 k-points, bands at 16 k-points): 2.6 min on 16 vCPUs (Intel Xeon).", "Together these used 5.4 vCPU-hours."]}}